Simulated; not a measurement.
{"formula": "Sr3BiO6", "space_group": "P2_1/c", "property": "electric field gradients and quadrupole couplings", "method": {"name": "r²SCAN", "program": "dft", "known_error": "In our tests on 74 crystals, none a known magnet or with a U, 83 quadrupole couplings lay typically 10% from the measured ones, but small ones can be far off, and in four salts with nearly degenerate d orbitals Fe's Mössbauer splittings were mostly 1.6 to 3 times too large."}, "notes": ["The gradients are for atoms at rest. Vzz is the tensor's principal value of largest size. A coupling is the size of eQVzz/h, for the isotope's tabulated quadrupole moment Q (Stone, IAEA, INDC(NDS)-0833, 2021, and for Bi arXiv:2503.19488). A site's number counts its element's sites in the structure's order. The gradients are calculated with harder PAW data than usual, which can change the gradients at elements other than Bi by about a tenth.", "Spin–orbit coupling is left out, which can move the gradients at and beside Bi. In our tests it moved some heavy elements' by next to nothing, and Bi's in Bi₂Se₃ by over half.", "The gradients are those of the magnetic state, whose order, uneven filling of the orbitals or slight distortion can give a site a gradient or an asymmetry that the structure's symmetry forbids. Where it makes a site's atoms differ, the largest is given. An NQR line leaves out the hyperfine field of that order, which would split it.", "The remaining notes are on the crystal's structure and ground state.", "r²SCAN can give a metal moments that are too large, or that the real one lacks, and can choose the wrong order."], "caution": "Some of these results are doubtful; see the notes after them.", "structure": {"cell": {"a": 6.005, "b": 6.266, "c": 10.407, "beta": 124.75}, "sites": [["Sr", "2a", 0, 0, 0], ["Sr", "4e", 0.2226, 0.0543, 0.7432], ["Bi", "2d", 0.5, 0, 0.5], ["O", "4e", 0.1687, 0.1842, 0.4471], ["O", "4e", 0.2456, 0.7274, 0.4246], ["O", "4e", 0.3955, 0.0614, 0.2728]], "relaxed_in": "r²SCAN", "starting_structure": "a calculated one from the Alexandria database"}, "values": {"sites": {"Sr1": {"Vzz_1e21_V_per_m2": -4.84, "asymmetry": 0.73, "isotope": "87Sr", "quadrupole_coupling_size_MHz": 35.7, "highest_NQR_line_MHz": 5.69}, "Sr2": {"Vzz_1e21_V_per_m2": -5.12, "asymmetry": 0.98, "isotope": "87Sr", "quadrupole_coupling_size_MHz": 37.7, "highest_NQR_line_MHz": 5.77}, "Bi": {"Vzz_1e21_V_per_m2": -13.3, "asymmetry": 0.65, "Vzz_axis": "towards a neighbouring O", "isotope": "209Bi", "quadrupole_coupling_size_MHz": 136, "highest_NQR_line_MHz": 21.9}, "O1": {"Vzz_1e21_V_per_m2": 9.17, "asymmetry": 0.19, "isotope": "17O", "quadrupole_coupling_size_MHz": 5.67, "highest_NQR_line_MHz": 1.69}, "O2": {"Vzz_1e21_V_per_m2": -7.12, "asymmetry": 0.3, "isotope": "17O", "quadrupole_coupling_size_MHz": 4.41, "highest_NQR_line_MHz": 1.3}, "O3": {"Vzz_1e21_V_per_m2": -7.47, "asymmetry": 0.45, "isotope": "17O", "quadrupole_coupling_size_MHz": 4.62, "highest_NQR_line_MHz": 1.34}}}, "ground_state": {"method": "r²SCAN", "program": "dft", "energy_above_hull_meV_per_atom": 81, "magnetic_order": "ferromagnetic", "kind_of_order_is_decided_in_this_method": false}, "notes_on_the_results": {"notes": ["By Löwdin's projections, Bi's p orbital along the axis of Vzz holds 0.57 electrons, and the two across it 0.56 each on average. These counts move charge from anions to cations, so they compare only between sites with like neighbours, and to about 0.03 electron. In our tests an imbalance of under 0.2 electron followed the gradient poorly.", "At Sr1, Sr2, O1, O2 and O3, a coarser mesh of k-points may change the gradient by up to a quarter, or by 0.04 × 10²¹ V/m² where it is small.", "Where the asymmetry is near 1, Vzz's sign and axis say little.", "The remaining notes are on the crystal's structure and ground state.", "The magnetic order is undecided, since the lowest states are too close to rank with confidence.", "The crystal's carriers and moments are those of holes in its anions' p bands. A functional without exact exchange spreads such holes too far, and so can a hybrid on the same symmetric structure. A real crystal would probably trap them, on single anions or in bonds between two, and not be a magnetic metal."]}, "run_times": {"this_property": ["r²SCAN single point with electric field gradients, 2 runs (20 atoms, spin-polarised, 800 eV cutoff): 2.5 min (280 k-points) and 3.2 min (540 k-points) on 16 vCPUs (AMD EPYC).", "r²SCAN single point (20 atoms, 280 k-points, spin-polarised): 63 s on 16 vCPUs (AMD EPYC).", "Together these used 1.8 vCPU-hours."]}}